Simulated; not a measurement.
{"title": "the dangling bond of (*Si)₃Si• taking Br from HBr, on Si(111), with one H on each top Si atom", "sort": "a dangling bond's halogenation", "process": "chemical etching, by neutral molecules or atoms in a vacuum, with no ions, light or solvent", "equation": "(*Si)₃Si• + HBr(g) → (*Si)₃SiBr + H(g)", "notation": "A star marks an atom that is bound to the rest of the solid, a dot a dangling bond, and (g) one molecule or atom in the gas.", "surface": "Si(111), with one H on each top Si atom. On the reacting Si atom, H was taken off, which leaves a dangling bond.", "molecules": ["HBr, hydrogen bromide"], "series": [{"series": "A dangling bond takes a halogen from a molecule (the surface: Si(111), with one H on each top Si atom; the site: 1; the atom's end groups: none; the atom's bonds to the solid: 3)", "what_changes": "the etchant", "here": "HBr"}, {"series": "A dangling bond takes a halogen from a molecule (the etchant: HBr; the atom's end groups: none; the atom's bonds to the solid: 3)", "what_changes": "the surface and its site", "here": "Si(111), with one H on each top Si atom; site 1; (*Si)₃Si"}], "method": {"slab": "The slab was cut from the bulk crystal, with 3 bilayers and an H-capped back. The lowest bilayer and its H are held. For this record DFT relaxed all but the 27 held atoms of the slab's 71 (Si₅₄H₁₇), in a periodic cell of 11.53 by 11.53 Å at 120° (1.15 nm²) that is 27.5 Å high. The cell's sides and the held atoms' places were set beforehand, with our DFT code, another plane-wave PAW code.", "dft": "Plane-wave PAW DFT in VASP 6.6.1, with a cutoff of 500 eV, a 2×2 mesh of k-points shifted from Γ by 0.5 and 0.5 of a step, Gaussian smearing of 0.01 eV and a dipole correction. Each gas is one molecule in a box, at the same cutoff. The PAW datasets are VASP's Br_GW, H_GW and Si, whose projectors are applied in real space on slabs. Structures were converged on r²SCAN+rVV10's own forces, to 0.03 eV/Å unless a doubt says otherwise, by our optimiser, in which a learned potential only chooses the next point. Each energy is then a single point from a fresh start, with its total moment held at a whole number. Where a closed shell on a slab had orbitals that polarise easily, or a narrow gap, a start with opposed moments was tried too, and a triplet if that won, if the gap was narrow or, in r²SCAN+rVV10, if one atom had filled and empty levels close together. A molecule with a small gap was tried at other total moments. Other methods began from r²SCAN+rVV10's moments, and on a slab kept an open shell's total. The lowest state is given, and that search can miss a lower one. The values in HSE06-D3(BJ), rev-vdW-DF2 and RPBE are such single points on r²SCAN+rVV10's structures, and not those methods' own minima or saddles. RPBE has no dispersion term, so can put a state that dispersion binds, as it does a large adsorbed molecule, far too high. Short launches in RPBE start each run, seed its spins, and print the charges of r²SCAN+rVV10's orbitals, which they then hold still. Their energies and forces, of which VASP can warn, aren't used. HSE06's exact exchange is on VASP's coarser grid (PRECFOCK = Fast), which by an estimate puts about 1% of such cases off by 0.02 to 0.05 eV, or over 10% of a small value.", "search": "Paths were searched with the potential PET-MAD (PET-MAD-S 1.6, learned from r²SCAN without spin), with D3(BJ) added. From 1 choice of reacting atoms it relaxed 80 poses with the bonds half made, tried to climb from 16 of them to saddles, and drove the bonds from 10 other starts, and found 6 paths, repeats included. One of the lowest paths was then tried in DFT. Each saddle has a negative curvature in DFT, and was followed down on both sides. A lower path, or another reaction altogether, may exist. Any barrier between the gas and the path's start wasn't searched for in DFT. Beside those counts, a second search from 38 new starts, with another learned potential, offered DFT one further path. The path that is given came from it. The lowest product was also sought by a second search, from new starts.", "clusters": "A value “on a cluster” is the slab's in HSE06-D3(BJ), plus the named method's less HSE06-D3(BJ)'s on H10BrSi4, which is cut from each structure around the reacting atoms, with H on its 9 cut bonds. A gas is its own cluster. Those runs are PySCF's, all-electron and scalar-relativistic (X2C), with density fitting and no counterpoise correction. The functionals are in x2c-TZVPPall with added diffuse functions, and the VV10 and rVV10 terms are evaluated on densities that were converged without them. CCSD(T) is on restricted Hartree–Fock orbitals in x2c-TZVPPall, with a frozen core, and without the empty natural orbitals that MP2 and HSE06 hardly fill. MP2 adds those orbitals and the step to x2c-QZVPPall with diffuse functions, without extrapolating. Whatever the cluster leaves out, such as most of a molecule's binding by dispersion, stays the hybrid's. As a test of the cut, the change from r²SCAN+rVV10 to HSE06-D3(BJ) in the barrier differs by 0.00 eV between cluster and slab, or 1% of that value. In six steps of deposition, ωB97M-V's values on a cluster lay a mean 0.07 eV (6%) from its values on the whole slab in our DFT code, mostly binding more, and 0.19 eV (25%) for one adsorption.", "zero_point_terms": "They are harmonic, from the vibrations of 6 atoms at and around the reacting bonds, with all the others held. DFT's are from central differences of 0.03 Å, which soften the turning of an X–H, so that a free H₂'s or HF's reads up to about 200i cm⁻¹. "}, "known_errors": ["For five abstractions of H from silanes and germane by H or Br atoms in the gas, whose measured activation energies are 0.03 to 0.22 eV, r²SCAN+rVV10 and HSE06-D3(BJ) gave no barrier, and CCSD(T) on r²SCAN+rVV10's paths was 67% too low, so all missed our mark. These checks, and any counts of repeated searches, are from calculations in our DFT code, another code. The quickest 26 of 28 steps that were searched afresh in both codes had the same sort of outcome, though in one a search found only a part of the path. Their r²SCAN+rVV10 barriers and other energies differed by a mean 0.018 eV (under 2%), and by at most 0.05 eV but for two reaction energies (0.13 and 0.28 eV), whose searches probably found different products. The other 2 weren't compared.", "In a random 44 steps with a whole barrier, a harder search from another seed moved that by a mean 0.04 eV (3%), and lowered no highest saddle by over 0.05 eV, but in two it found only a barrier 0.3 or 0.5 eV (5 or 48%) higher. Of eight with a partial or stray path, it lowered one by 1.05 eV (75% of those barriers' mean). Of 11 with no barrier, it gave a saddle in one. ", "Energies are electronic ones, extrapolated to no smearing, with no zero-point, thermal or entropy terms and no spin–orbit coupling. They hold for this slab and coverage, and the slab's size wasn't varied for this case."], "doubts": ["Semilocal DFT spreads an unpaired electron too widely, which usually lowers a radical's barriers, and can remove them."], "reacting_bonds": {"mechanism_searched": "The reacting Si atom takes Br from the molecule, whose rest leaves as a radical. Its taking H instead wasn't searched, and may be easier.", "site_and_mechanism": "directly", "bonds_to_form": ["Si46–Br72"], "bonds_to_break": ["Br72–H73"]}, "outcome": "One saddle was found on the path.", "values": [{"quantity": "barrier", "definition": "The energy of the saddle less that of the adsorbed complex. The path itself starts 0.14 eV above the latter, and no barrier between those two was calculated.", "eV": {"r²SCAN+rVV10": 0.51, "CCSD(T) on a cluster": 0.58, "HSE06-D3(BJ)": 0.57, "rev-vdW-DF2": 0.56, "RPBE": 0.7, "ωB97M-V on a cluster": 0.58}, "agreement": "The slab's 3 methods with dispersion span 0.06 eV, or 12% of r²SCAN+rVV10's value.", "zero_point_term_to_add_eV": {"r²SCAN+rVV10": -0.09}}, {"quantity": "saddle's energy from the gas", "definition": "The energy of the saddle less that of the reactants apart. It's negative where the saddle lies below the gas's level.", "eV": {"r²SCAN+rVV10": 0.21, "CCSD(T) on a cluster": 0.46, "HSE06-D3(BJ)": 0.27, "rev-vdW-DF2": 0.2, "RPBE": 0.62, "ωB97M-V on a cluster": 0.44}, "agreement": "The slab's 3 methods with dispersion agree on the sign, and span 0.07 eV, or 33% of r²SCAN+rVV10's value. RPBE, without dispersion, has the same sign as r²SCAN+rVV10.", "zero_point_term_to_add_eV": {"r²SCAN+rVV10": -0.11}}, {"quantity": "reverse barrier", "definition": "The energy of the saddle less that of the path's end.", "eV": {"r²SCAN+rVV10": 0.04, "CCSD(T) on a cluster": 0.27, "HSE06-D3(BJ)": 0.16, "rev-vdW-DF2": -0.03, "RPBE": 0.05, "ωB97M-V on a cluster": 0.28}, "agreement": "The slab's 3 methods with dispersion lie on both sides of zero, and span 0.19 eV.", "zero_point_term_to_add_eV": {"r²SCAN+rVV10": 0.01}}, {"quantity": "largest rise", "definition": "Each method's own largest rise from one state to a later one, between the reactants and the products, among the states that it calculated. In r²SCAN+rVV10 it's from the adsorbed complex to the saddle.", "eV": {"r²SCAN+rVV10": 0.51, "CCSD(T) on a cluster": 0.58, "HSE06-D3(BJ)": 0.57, "rev-vdW-DF2": 0.63, "RPBE": 0.7, "ωB97M-V on a cluster": 0.58}, "agreement": "The slab's 3 methods with dispersion span 0.12 eV, or 24% of r²SCAN+rVV10's value.", "zero_point_term_to_add_eV": {"r²SCAN+rVV10": -0.09}}, {"quantity": "adsorption energy", "definition": "The energy of the adsorbed complex less that of the reactants apart. It's negative where the gas binds, before it reacts. Only places near the reacting sites were searched.", "eV": {"r²SCAN+rVV10": -0.3, "CCSD(T) on a cluster": -0.11, "HSE06-D3(BJ)": -0.31, "rev-vdW-DF2": -0.36, "RPBE": -0.08, "ωB97M-V on a cluster": -0.14}, "agreement": "The slab's 3 methods with dispersion agree on the sign, and span 0.06 eV, or 20% of r²SCAN+rVV10's value. RPBE, without dispersion, has the same sign as r²SCAN+rVV10.", "zero_point_term_to_add_eV": {"r²SCAN+rVV10": -0.02}}, {"quantity": "reaction energy", "definition": "The energy of the products apart less that of the reactants apart. It's negative where the step releases energy. The surface after was relaxed from this path's end, and may not be in its lowest form.", "eV": {"r²SCAN+rVV10": 0.2, "CCSD(T) on a cluster": 0.17, "HSE06-D3(BJ)": 0.11, "rev-vdW-DF2": 0.27, "RPBE": 0.53, "ωB97M-V on a cluster": 0.1}, "agreement": "The slab's 3 methods with dispersion agree on the sign, and span 0.16 eV, or 80% of r²SCAN+rVV10's value. RPBE, without dispersion, has the same sign as r²SCAN+rVV10.", "zero_point_term_to_add_eV": {"r²SCAN+rVV10": -0.13}}, {"quantity": "reaction energy before anything leaves", "definition": "The energy of the path's end less that of the reactants apart.", "eV": {"r²SCAN+rVV10": 0.17, "CCSD(T) on a cluster": 0.19, "HSE06-D3(BJ)": 0.11, "rev-vdW-DF2": 0.23, "RPBE": 0.56, "ωB97M-V on a cluster": 0.16}, "agreement": "The slab's 3 methods with dispersion agree on the sign, and span 0.12 eV, or 71% of r²SCAN+rVV10's value. RPBE, without dispersion, has the same sign as r²SCAN+rVV10.", "zero_point_term_to_add_eV": {"r²SCAN+rVV10": -0.12}}, {"quantity": "desorption energy of what leaves", "definition": "The energy of the products apart less that of the path's end. It includes the surface's relaxation afterwards, and no barrier to it was searched for.", "eV": {"r²SCAN+rVV10": 0.04, "CCSD(T) on a cluster": -0.02, "HSE06-D3(BJ)": 0.0, "rev-vdW-DF2": 0.04, "RPBE": -0.04, "ωB97M-V on a cluster": -0.05}, "agreement": "The slab's 3 methods with dispersion span 0.04 eV. RPBE, without dispersion, has the opposite sign to r²SCAN+rVV10. ωB97M-V on a cluster has the opposite sign to r²SCAN+rVV10.", "zero_point_term_to_add_eV": {"r²SCAN+rVV10": -0.01}}], "rate_constants": {"about": "log₁₀ of rates in s⁻¹ over one saddle at one site, by harmonic transition-state theory. Each takes its method's energies, and r²SCAN+rVV10's quantum vibrations of the atoms that the zero-point terms cover, with those under 50 cm⁻¹ raised to that. The spread is that of the methods with dispersion. It isn't the whole error, since tunnelling, other paths, anharmonic motion and the other atoms' entropy are left out. None is given where a barrier is too low for the theory, or from a molecule that the method binds by under 3kT. They haven't been checked against measurements, and aren't rates of growth or etching.", "tables": [{"of": "From the gas over the saddle. It's for a free site and an ideal gas at 1 Torr, and holds while adsorbed molecules mostly desorb again. None is given where they would mostly fill the site.", "rates": [{"celsius": 25, "log10_per_second": {"r²SCAN+rVV10": 1.7, "CCSD(T) on a cluster": -2.6, "HSE06-D3(BJ)": 0.6, "rev-vdW-DF2": 1.7, "RPBE": -5.3, "ωB97M-V on a cluster": -2.3}, "spread_in_decades": 4.3}, {"celsius": 250, "log10_per_second": {"r²SCAN+rVV10": 2.7, "CCSD(T) on a cluster": 0.2, "HSE06-D3(BJ)": 2.1, "rev-vdW-DF2": 2.7, "RPBE": -1.3, "ωB97M-V on a cluster": 0.4}, "spread_in_decades": 2.5}, {"celsius": 600, "log10_per_second": {"r²SCAN+rVV10": 3.4, "CCSD(T) on a cluster": 1.9, "HSE06-D3(BJ)": 3.1, "rev-vdW-DF2": 3.4, "RPBE": 1.0, "ωB97M-V on a cluster": 2.1}, "spread_in_decades": 1.5}]}, {"of": "From the adsorbed complex over the saddle. The molecule can desorb instead, so this doesn't rank gases by how readily they react.", "rates": [{"celsius": 25, "log10_per_second": {"r²SCAN+rVV10": 6.0, "CCSD(T) on a cluster": 4.9, "HSE06-D3(BJ)": 4.9, "rev-vdW-DF2": 5.2, "RPBE": 2.8, "ωB97M-V on a cluster": 4.8}, "spread_in_decades": 1.2}, {"celsius": 250, "log10_per_second": {"r²SCAN+rVV10": 9.4, "CCSD(T) on a cluster": 8.7, "HSE06-D3(BJ)": 8.7, "rev-vdW-DF2": 8.9, "RPBE": null, "ωB97M-V on a cluster": 8.7}, "spread_in_decades": 0.7}, {"celsius": 600, "log10_per_second": {"r²SCAN+rVV10": 11.2, "CCSD(T) on a cluster": null, "HSE06-D3(BJ)": 10.8, "rev-vdW-DF2": 10.9, "RPBE": null, "ωB97M-V on a cluster": null}}]}]}, "notes": ["A separate search over sites and conformers found no product of this equation alone that lies more than 0.05 eV below this path's."], "states": {"about": "All of these are r²SCAN+rVV10's, unless a key names another method. An atom's number is its place in the cell, and a bonded neighbour is any atom within about 1.3 times the sum of the covalent radii, which at a saddle can be a mere contact. Energies count from the surface before the step, with any arriving gas far away. An imaginary wavenumber is from DFT's curvature along a direction that the optimiser's model gave, so its size is roughly a lower limit. Stiff vibrations are the harmonic ones above 1300 cm⁻¹, of the atoms around the reacting bonds alone. An atom's moment is that within its Voronoi cell. A slab's gap and edges are those of the whole thin slab at its k-points, surface states and underside included, so they aren't the material's own. Those points omit Γ, so they can overstate even the slab's gap, and serve only to compare states. Where a molecule has no bound empty level, its LUMO is a state of its box. The dipole is the whole cell's, and is positive where its positive end is on top. Bader's charges are left out where their basins were doubtful, and on a slab with covalent bonds between like atoms, where their signs can mislead. Hirshfeld's are on another scale, and are usually several times smaller. ", "in_order": [{"state": "the surface before the step", "is": "a minimum", "bonded_neighbours_Å": {"Si46": "Si45 2.33, Si37 2.33, Si43 2.33"}, "hirshfeld_charges_e": {"Si46": 0.02}, "moments_muB": {"cell": 1.0, "Si46": 0.67}, "gap_eV": {"r²SCAN+rVV10": 1.1, "HSE06-D3(BJ)": 1.49}, "band_edges_from_the_vacuum_eV": {"r²SCAN+rVV10": {"highest_filled": -5.06, "lowest_empty": -3.96}, "HSE06-D3(BJ)": {"highest_filled": -5.3, "lowest_empty": -3.8}}, "dipole_e_Å": -0.01}, {"state": "the arriving gas", "is": "a molecule of HBr", "lengths_Å": {"Br72–H73": 1.42}, "stiff_vibrations_per_cm": [2650], "bonded_neighbours_Å": {"Br72": "H73 1.42", "H73": "Br72 1.42"}, "hirshfeld_charges_e": {"Br72": -0.09, "H73": 0.09}, "homo_lumo_gap_eV": {"r²SCAN+rVV10": 6.77, "HSE06-D3(BJ)": 7.31}}, {"state": "the adsorbed complex", "is": "a minimum off the path, the lowest that was found with the gas whole, which may lie at another site", "energy_eV": -0.3, "lengths_Å": {"Br72–H73": 1.55, "H73–Si46": 1.89, "Br72–Si46": 3.45}, "bonded_neighbours_Å": {"Si46": "H73 1.89, Si45 2.33, Si37 2.33, Si43 2.33", "Br72": "H73 1.55", "H73": "Br72 1.55, Si46 1.89"}, "hirshfeld_charges_e": {"Si46": 0.05, "Br72": -0.13, "H73": -0.01}, "moments_muB": {"cell": 1.0, "Si46": 0.32, "Br72": 0.23, "H73": 0.19}, "gap_eV": {"r²SCAN+rVV10": 0.73, "HSE06-D3(BJ)": 1.15}, "dipole_e_Å": -0.34, "other_bonds_since_the_reactants": "Si46–H73 formed"}, {"state": "the path's start", "is": "a minimum", "energy_eV": -0.16, "lengths_Å": {"Si46–Br72": 3.4, "Br72–H73": 1.43}}, {"state": "the saddle", "is": "a saddle", "energy_eV": 0.21, "lengths_Å": {"Si46–Br72": 2.37, "Br72–H73": 1.89}, "angles_deg": {"H73–Br72–Si46": 180}, "imaginary_wavenumber_per_cm": 362, "bonded_neighbours_Å": {"Si46": "Si45 2.34, Si37 2.34, Si43 2.34, Br72 2.37", "Br72": "Si46 2.37", "H73": "none"}, "hirshfeld_charges_e": {"Si46": 0.06, "Br72": -0.06, "H73": -0.02}, "moments_muB": {"cell": 1.0, "H73": 0.67, "Si46": 0.21}, "gap_eV": {"r²SCAN+rVV10": 1.39, "HSE06-D3(BJ)": 1.8}, "dipole_e_Å": -0.18}, {"state": "the path's end", "is": "a minimum", "energy_eV": 0.17, "lengths_Å": {"Si46–Br72": 2.26, "Br72–H73": 2.76}, "bonded_neighbours_Å": {"Si46": "Br72 2.26, Si45 2.34, Si37 2.34, Si43 2.34", "Br72": "Si46 2.26", "H73": "none"}, "hirshfeld_charges_e": {"Si46": 0.07, "Br72": -0.07, "H73": -0.01}, "moments_muB": {"cell": 1.0, "H73": 0.96}, "gap_eV": {"r²SCAN+rVV10": 1.42, "HSE06-D3(BJ)": 1.85}, "dipole_e_Å": -0.14}, {"state": "the surface after the step", "is": "a minimum", "lengths_Å": {"Si46–Br72": 2.26}, "bonded_neighbours_Å": {"Si46": "Br72 2.26, Si37 2.34, Si45 2.34, Si43 2.34", "Br72": "Si46 2.26"}, "hirshfeld_charges_e": {"Si46": 0.07, "Br72": -0.08}, "gap_eV": {"r²SCAN+rVV10": 1.43, "HSE06-D3(BJ)": 1.85}, "band_edges_from_the_vacuum_eV": {"r²SCAN+rVV10": {"highest_filled": -5.25, "lowest_empty": -3.82}, "HSE06-D3(BJ)": {"highest_filled": -5.5, "lowest_empty": -3.65}}, "dipole_e_Å": -0.12}, {"state": "the leaving gas", "is": "an atom of H", "bonded_neighbours_Å": {"H73": "none"}, "hirshfeld_charges_e": {"H73": 0.0}, "moments_muB": {"molecule": 1.0, "H73": 1.0}}]}, "structures": {"about": "Positions in Å of the reacting groups and the atoms that hold them, with the vacuum along +z. The minima and saddles are r²SCAN+rVV10's. The slab is periodic in its plane, so two bonded atoms may be printed a cell apart.", "the path's start": "Si37 5.78 5.55 13.77; Si43 1.91 5.55 13.77; Si45 3.85 2.20 13.77; Si46 3.85 4.44 14.42; Br72 3.45 4.69 17.78; H73 3.30 4.81 19.20", "the saddle": "Si37 5.78 5.55 13.76; Si43 1.91 5.55 13.76; Si45 3.85 2.20 13.76; Si46 3.85 4.44 14.45; Br72 3.85 4.43 16.82; H73 3.85 4.41 18.71", "the path's end": "Si37 5.78 5.55 13.76; Si43 1.92 5.55 13.76; Si45 3.85 2.20 13.76; Si46 3.85 4.43 14.47; Br72 3.85 4.42 16.73; H73 3.57 4.91 19.44"}, "run_times": ["search for the step's paths with the learned potential PET-MAD and D3(BJ) (73 atoms): 616 s on 16 vCPUs (AMD EPYC).", "starts for a second search with the learned potential PET-MAD and D3(BJ) (73 atoms): 246 s on 8 vCPUs (AMD EPYC).", "searches for saddles and their ends with a learned potential, and not DFT (73 atoms): 25 s on one shared H100.", "single points on a second search's paths with the learned potential PET-MAD and D3(BJ) (73 atoms): 28 s on 4 vCPUs (AMD EPYC).", "search for the lowest product with the learned potential PET-MAD and D3(BJ) (73 atoms): 125 s on 16 vCPUs (AMD EPYC).", "first guesses at the step's saddles with the learned potential PET-MAD and D3(BJ) (73 atoms): 200 s on 16 vCPUs (AMD EPYC).", "relaxations with a learned potential, and not DFT (72 atoms): 19 s on one shared H100.", "checks of the proposed structures with the learned potential PET-MAD and D3(BJ) (73 atoms): 18 s on 8 vCPUs (AMD EPYC).", "single points of a molecule or a capped cluster in HSE06-D3(BJ), ωB97M-V, r²SCAN+rVV10, in a triple-zeta basis, in PySCF, 7 runs (1 to 15 atoms): 7 to 260 s each on 8 vCPUs (AMD EPYC, Intel Xeon).", "CCSD(T) of a molecule or a capped cluster in a triple-zeta basis, with MP2 in a quadruple-zeta one, in PySCF, 4 runs (13 to 15 atoms): 168 to 1,134 s each on 16 vCPUs (AMD EPYC).", "CCSD(T) of a molecule or a capped cluster in a triple-zeta basis, with MP2 in a quadruple-zeta one, in PySCF, 3 runs (1 to 14 atoms): 4 to 187 s each on 8 vCPUs (AMD EPYC)."]}